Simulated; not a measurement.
{"formula": "MgSn(BO3)2", "space_group": "R-3", "property": "Mössbauer parameters", "of": {"nucleus": "119Sn"}, "method": {"name": "r²SCAN", "program": "dft", "known_error": "In our tests its isomer shifts missed 27 measured ones by 0.12 mm/s on average, and its splittings were typically a quarter off, and too large for tin(II)."}, "notes": ["The parameters are for atoms at rest. The splitting has the sign of eQVzz, for the excited nucleus's tabulated quadrupole moment Q of −132 mb (Stone, IAEA, INDC(NDS)-0833, 2021).", "The isomer shift is against CaSnO₃ or SnO₂, from the density at the nucleus by a straight line that is fitted to measured shifts. How well it ranks similar crystals hasn't been tested.", "Spin–orbit coupling is left out, which can move the gradients at and beside Sn. In our tests it moved some heavy elements' by next to nothing, and Bi's in Bi₂Se₃ by over half.", "The remaining notes are on the crystal's structure and ground state.", "The gap in r²SCAN is typically 20 to 30% too narrow, by our tests."], "structure": {"cell": {"a": 4.715, "c": 14.935}, "sites": [["Mg", "3a", 0, 0, 0], ["Sn", "3b", 0, 0, 0.5], ["B", "6c", 0, 0, 0.248], ["O", "18f", 0.0023, 0.2931, 0.2485]], "relaxed_in": "r²SCAN", "starting_structure": "a calculated one from the Materials Project"}, "values": {"sites": {"Sn": {"isomer_shift_mm_per_s": 0.02, "quadrupole_splitting_mm_per_s": 0.21, "Vzz_1e21_V_per_m2": -2.57, "asymmetry": 0, "Vzz_axis": "along c"}}}, "ground_state": {"method": "r²SCAN", "program": "dft", "energy_above_hull_meV_per_atom": 0, "magnetic_order": "none"}, "notes_on_the_results": {"notes": ["By Löwdin's projections, Sn's valence shell holds 0.80 s and 1.39 p electrons, of which the p orbital along the axis of Vzz holds 0.49 electrons, and the two across it 0.45 each on average. These counts move charge from anions to cations, so they compare only between sites with like neighbours, and to about 0.03 electron. So small an imbalance says little about the gradient. In a few test crystals an s electron was worth about +3.6 mm/s of shift, and a p electron −0.4."]}, "run_times": {"this_property": ["r²SCAN single point with electric field gradients (10 atoms, 448 k-points): 4 s on 4 vCPUs (AMD EPYC).", "r²SCAN single point (10 atoms, 448 k-points): 13 s on 4 vCPUs (Intel Xeon).", "Together these used 68 vCPU-seconds."]}}